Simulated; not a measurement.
{"material": "A free film of polar orthorhombic (Pca2₁) Hf0.5Zr0.5O2 with (101) faces, 8 layers of cations thick, at its crystal's own lattice, with 1 × (NH2⁻ added on the polarisation's positive face and H⁺ added on its negative one) in the cell", "series": ["A free film of polar orthorhombic (Pca2₁) Hf0.5Zr0.5O2 with (101) faces, 8 layers of cations thick, at its crystal's own lattice. What changes is what cancels the polarisation's bound charge.", "A free film of a compound in the phase polar orthorhombic (Pca2₁) with (101) faces, 8 layers of cations thick, at its crystal's own lattice, with 1 × (NH2⁻ added on the polarisation's positive face and H⁺ added on its negative one) in the cell. What changes is the compound."], "method": "Plane-wave PAW DFT in VASP 6.6.1, with static nuclei and a 600 eV cutoff, on a neutral periodic film of Zr8Hf8O32H3N with 14 Å of vacuum and a dipole correction. It was cut from the crystal's r²SCAN+rVV10 structure (indexed on a cell of 5.248, 5.039 and 5.061 Å at 90.0°, 90.2° and 90.0°), with a face of 5.039 × 7.304 Å at 90.0°. Hf and Zr fill alternate planes, which cross the film. Energies are on a 2×1 k-mesh that is shifted off Γ. Levels are on a 2×2 one with Γ, which can miss a band's edge, and so are HSE06's energies, as differences from r²SCAN+rVV10's. One-shot HSE06 is HSE06's energy and levels on r²SCAN+rVV10's orbitals, without self-consistency. There is no vibrational energy, substrate or electrode. The learned potential PET-MAD, with an electrostatic term of ours, relaxed 822 arrangements of a face on 1 cut of the crystal, with the inside held, and then 48 whole films. With its steps, r²SCAN+rVV10 relaxed 3 structures, and this is the lowest that keeps the phase. The others ended +0.07 and +0.11 eV from it. No larger cell was searched, and no other phase unless the film fell into it. Every atom was free, with no symmetry. The other functionals' values are single points on that structure and on its crystal's. By our own marks, a film keeps its phase if at most a twentieth of its middle layers' bonds break, as few are new, and as vectors they lie within 0.35 Å of the crystal's on average. A bond that moves by over 1.2 Å counts as broken.", "known_errors": ["We have no measured energy for this sort of ending.", "The crystals' ionisation energies in HSE06, one-shot or self-consistent, against 9 from photoemission on oxides and GaN: 7% off on average (our mark is 10%), and 3 are too large in size; the changes between them are 71% off (mark 50%), and 24 of 27 go the right way. This missed our marks.", "A search with twice the effort, from another seed, found a lower form, by over 0.02 J/m², in 3 of 34 films with an ending or moved ions that keep their phase. The largest gain was 0.09 J/m², or 8% of their mean surface energy.", "The records give the forms so found, but a film with no such start may have missed as much.", "With hydrogen on the faces, the levels depend on which of several nearly tied arrangements is lowest. In 33 of our first 94 watered films with several forms, those within 0.1 eV of each other differed by over 0.5 eV in the vacuum's step, and by up to 1.9 eV, or 30% of an ionisation energy.", "In PBEsol, Quantum ESPRESSO's energies for each area differ from VASP's by 1.1% on average, in 82 of our bare films.", "On average over the 306 of our bare Hf0.5Zr0.5O2 films that had both, one-shot HSE06 differs from self-consistent HSE06 by 0.2% in the energy for each area, +0.05 eV (+0.6%) in the ionisation energy and +0.13 eV (+2.4%) in the gap."], "doubts": ["Some of these results are doubtful; see the notes after them."], "thickness_at_the_crystal's_density_nm": 1.45, "r²SCAN+rVV10_phase": "Of the 81 bonds that its middle has as cut, it has broken 0, and it has made 0 new. As vectors they lie 0.10 Å from the crystal's. The coordination there is 6.8. So it keeps its phase.", "energies": {"about": "The film's energy over that of its crystal and the gases, for the area of its two faces, so it's their mean. The cell takes up 1 NH3, as free molecules at 0 K.", "surface_energy_J_per_m2": {"r²SCAN+rVV10": 1.611, "r²SCAN": 1.409, "PBEsol": 1.324, "LDA": 1.485, "one-shot HSE06": 1.333, "HSE06": 1.329, "spread_as_percent_of_the_main_value": 18}, "the_compound's_usual_phase": "monoclinic (P2₁/c)", "the_film's_energy_over_that_phase's_crystal_and_the_gases_meV_per_cation": {"r²SCAN+rVV10": 501.2, "r²SCAN": 459.1, "PBEsol": 435.3, "LDA": 469.7, "one-shot HSE06": 449.0, "HSE06": 448.2}, "its_own_crystal's_part_of_that_meV_per_cation": {"r²SCAN+rVV10": 38.7, "r²SCAN": 54.6, "PBEsol": 55.2, "LDA": 43.3, "one-shot HSE06": 66.1, "HSE06": 66.5}, "energy_of_the_change_from_the_bare_film_eV": {"for": "each pair of charges", "r²SCAN+rVV10": -2.74, "r²SCAN": -2.491, "PBEsol": -2.333, "LDA": -2.622, "one-shot HSE06": -2.158, "HSE06": -2.143, "methods_agree_on_the_sign": "yes"}}, "r²SCAN+rVV10_stress": {"about": "The film's stress beyond its crystal's, as the mean of its two faces. It's positive where a face would shrink, and x is along the cell's first axis.", "surface_stress_N_per_m": {"xx": 0.25, "yy": 4.85, "xy": -1.09}}, "r²SCAN+rVV10_polarisation": {"the_crystal's_bound_charge_by_formal_charges": "0.87 e on each face of the cell (38 μC/cm²), positive on the bottom", "opposite_charge_of_the_moved_ions_e": 1, "cations'_mean_shift_against_the_anions_along_x_y_and_the_normal_A": {"in_the_crystal": [0.0, -0.211, -0.197], "in_the_film's_middle": [0.005, -0.226, -0.229]}, "about_that_shift": "The film's is the crystal's, plus the mean change in each middle cation's offset from the centre of the 8 anions that are its nearest in the unstrained crystal.", "that_shift_in_the_middle_along_the_crystal's_as_percent_of_it": 111}, "levels_eV": {"the_top's_vacuum_over_the_bottom's": {"r²SCAN+rVV10": -0.42, "r²SCAN": -0.42, "PBEsol": -0.35, "LDA": -0.31, "HSE06": -0.51}, "about_the_edges": "Against the vacuum beside each face. The film's own edges are its last filled and first empty levels, wherever in the film they lie. The crystal's edges are those of the bulk, placed by the mean potential at the middle layers' cations, so they leave out surface states and confinement.", "the_film's_own_edges": {"r²SCAN+rVV10": {"top": {"ionisation_energy": 5.78, "electron_affinity": 1.73}, "bottom": {"ionisation_energy": 6.2, "electron_affinity": 2.15}, "gap": 4.06}, "one-shot HSE06": {"top": {"ionisation_energy": 6.47, "electron_affinity": 1.32}, "bottom": {"ionisation_energy": 6.89, "electron_affinity": 1.74}, "gap": 5.15}, "HSE06": {"top": {"ionisation_energy": 6.34, "electron_affinity": 1.38}, "bottom": {"ionisation_energy": 6.85, "electron_affinity": 1.89}, "gap": 4.96}}, "the_crystal's_edges": {"r²SCAN+rVV10": {"top": {"ionisation_energy": 6.1, "electron_affinity": 1.6}, "bottom": {"ionisation_energy": 6.52, "electron_affinity": 2.02}, "gap": 4.5}, "one-shot HSE06": {"top": {"ionisation_energy": 6.84, "electron_affinity": 1.12}, "bottom": {"ionisation_energy": 7.26, "electron_affinity": 1.54}, "gap": 5.72}, "HSE06": {"top": {"ionisation_energy": 6.72, "electron_affinity": 1.09}, "bottom": {"ionisation_energy": 7.23, "electron_affinity": 1.6}, "gap": 5.63}}, "change_in_the_crystal's_ionisation_energy_from_the_bare_film_as_the_faces'_mean": {"r²SCAN+rVV10": -0.35, "one-shot HSE06": -0.36, "HSE06": -0.38, "methods_agree_on_the_sign": "yes"}}, "r²SCAN+rVV10_structure": {"about": "Coordinations are Hoppe's effective ones, with their weighted bond lengths. An anion's charge is Bader's, with its hydrogens'. A face's anions are those down to 1.2 Å under its outer layer of cations.", "space_group_within_0.05_A": "P1", "its_cut_leaves_two_like_faces": false, "the_crystal": {"coordination": 6.8, "bond_A": 2.139, "bader_charge_e": 2.67, "anions": ["4 O on 3 cations at 2.11 Å, -1.33 e", "4 O on 4 cations at 2.18 Å, -1.34 e"]}, "layers_of_cations_from_the_top": {"coordination": [5.0, 6.5, 6.8, 6.8, 6.7, 6.8, 6.4, 5.3], "bond_A": [2.071, 2.134, 2.139, 2.14, 2.14, 2.147, 2.158, 2.083], "bader_charge_e": [2.6, 2.67, 2.67, 2.67, 2.67, 2.67, 2.64, 2.6]}, "spacings_between_them_A": [1.63, 1.908, 1.787, 1.819, 1.827, 1.861, 1.655], "their_changes_from_the_crystal's_percent": [-10.3, 4.9, -1.7, 0.1, 0.5, 2.3, -9.0], "each_face's_anions_and_any_foreign_ones_inside": {"top": ["1 O on 2 cations at 1.98 Å, -1.24 e", "3 O on 3 cations at 2.15 Å, -1.32 e", "1 OH on 2 cations at 2.23 Å, -0.71 e"], "bottom": ["1 NH2 on 2 cations at 2.33 Å, -0.61 e", "2 O on 2 cations at 2.03 Å, -1.29 e", "2 O on 3 cations at 2.13 Å, -1.33 e"]}, "cell_A": [[5.039, 0.0, 0.0], [0.0, 7.304, 0.0], [0.0, 0.0, 29.0]], "fractional_positions": {"H": "0.0912 0.9775 0.7593; 0.7542 0.0182 0.2547; 0.8418 0.2263 0.2407", "O": "0.8989 0.9780 0.7575; 0.5668 0.4676 0.7296; 0.0650 0.6039 0.7219; 0.4620 0.9952 0.7212; 0.0618 0.2276 0.6911; 0.4565 0.7266 0.6630; 0.9178 0.8563 0.6608; 0.5280 0.2494 0.6587; 0.9314 0.4916 0.6281; 0.5400 0.9871 0.6005; 0.0734 0.1149 0.5979; 0.4622 0.5060 0.5965; 0.0678 0.7521 0.5654; 0.4567 0.2466 0.5373; 0.9203 0.3761 0.5347; 0.5356 0.7645 0.5345; 0.9204 0.0139 0.5045; 0.5418 0.5037 0.4748; 0.0790 0.6385 0.4731; 0.4559 0.0255 0.4712; 0.0845 0.2721 0.4429; 0.4574 0.7687 0.4136; 0.9155 0.9084 0.4127; 0.5477 0.2803 0.4050; 0.9227 0.5378 0.3823; 0.0760 0.1856 0.3510; 0.4498 0.5566 0.3469; 0.5390 0.0191 0.3438; 0.0748 0.8293 0.3240; 0.8702 0.5145 0.2904; 0.3914 0.3130 0.2818; 0.3874 0.8186 0.2570", "Hf": "0.7122 0.2144 0.7206; 0.2546 0.4768 0.6697; 0.7279 0.7274 0.6020; 0.2649 0.9899 0.5397; 0.7314 0.2468 0.4755; 0.2712 0.5037 0.4154; 0.7445 0.7663 0.3579; 0.2502 0.0477 0.2905", "Zr": "0.7362 0.7414 0.7184; 0.2674 0.9994 0.6569; 0.7321 0.2646 0.5930; 0.2653 0.5204 0.5320; 0.7328 0.7819 0.4707; 0.2701 0.0463 0.4049; 0.7261 0.3100 0.3340; 0.2452 0.5892 0.2873", "N": "0.8670 0.1272 0.2649"}}, "notes_on_the_results": {"doubts": ["The bare film that its change counts from is only metastable, 0.21 J/m² over one that has left the phase, in r²SCAN+rVV10."]}, "run_times": ["a crystal's r²SCAN+rVV10 relaxation in VASP, with steps from PET-MAD, 2 runs (12 atoms): 255 to 281 s each on 16 vCPUs (AMD EPYC, Intel Xeon).", "a search of the faces with the learned potential PET-MAD, 5 runs (48 to 52 atoms): 270 to 445 s each on 16 vCPUs (AMD EPYC, Intel Xeon).", "a film's r²SCAN+rVV10 relaxation in VASP, with steps from PET-MAD, 8 runs (48 to 52 atoms): 386 to 1,364 s each on 16 vCPUs (AMD EPYC, Intel Xeon).", "relaxations with the learned potential PET-MAD, 5 runs (48 to 52 atoms): 33 to 87 s each on 8 vCPUs (AMD EPYC, Intel Xeon).", "a film's single points in VASP, in r²SCAN+rVV10, r²SCAN, PBEsol and the LDA, with Bader's charges by critic2, 2 runs (48 to 52 atoms): 738 to 1,227 s each on 16 vCPUs (AMD EPYC).", "a film's one-shot HSE06 single point in VASP, after one in r²SCAN+rVV10, 2 runs (48 to 52 atoms): 612 to 690 s each on 16 vCPUs (AMD EPYC).", "a film's HSE06 single point in VASP, after one in r²SCAN+rVV10, 2 runs (48 to 52 atoms): 5,408 to 6,229 s each on 32 vCPUs (Intel Xeon).", "a crystal's single points in VASP, in r²SCAN+rVV10, r²SCAN, PBEsol and the LDA, with Bader's charges by critic2 (12 atoms): 143 s on 8 vCPUs (Intel Xeon).", "a crystal's one-shot HSE06 single point in VASP, after one in r²SCAN+rVV10, 3 runs (12 atoms): 174 to 288 s each on 8 vCPUs (AMD EPYC).", "a crystal's HSE06 single point in VASP, after one in r²SCAN+rVV10, 3 runs (12 atoms): 929 to 1,161 s each on 32 vCPUs (AMD EPYC).", "a crystal's single points in VASP, in r²SCAN+rVV10, r²SCAN, PBEsol and the LDA, with Bader's charges by critic2, 2 runs (12 atoms): 169 to 322 s each on 16 vCPUs (AMD EPYC).", "a molecule's r²SCAN+rVV10 relaxation in VASP, and its single points in the other functionals (4 atoms): 344 s on 16 vCPUs (Intel Xeon)."]}